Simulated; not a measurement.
{"formula": "Th2Se5", "space_group": "Pbcn", "property": "an insulator's quasiparticle gap, with spin–orbit coupling", "method": {"name": "G₀W₀ with spin–orbit coupling, starting from the crystal as relaxed in r²SCAN", "program": "dft", "run_in": "G₀W₀ with spin–orbit coupling", "as_run": ["G₀W₀ from r²SCAN, by the DFT code, on the structure that r²SCAN relaxed in the DFT code, with the screening's full dependence on frequency and without phonons. Each band edge is then moved as spin–orbit coupling moves it in r²SCAN. G₀W₀'s gap includes the effect of the self-energy's off-diagonal terms."], "by_quantity": ["band gap, least direct gap: G₀W₀ from r²SCAN, plus r²SCAN's shift by spin–orbit coupling"], "in_general": "One step of many-body perturbation theory corrects the band edges, usually r²SCAN's. With elements beyond Ni, each then moves as spin–orbit coupling moves it in r²SCAN. Excitons and phonons are left out. On 23 heavy-atom crystals it missed measured gaps by 0.2 eV on average and 0.9 at worst, mostly too wide. Beyond those, CsF's was 0.8 too narrow. Those tests extrapolated the basis, where this calculation takes the DFT code's correction for it, and their errors needn't hold where compact d or f levels form a band edge. None of these tests had the self-energy's off-diagonal terms. The DFT code calculates the quasiparticle levels, and r²SCAN's with and without the coupling. Our own scripts extrapolate the first in k-points, apply the DFT code's correction for the incomplete basis and the effect of its off-diagonal terms, interpolate them onto the crystal's denser bands, and add the coupling's effect.", "caveats": ["No parameter was fitted to measurement, but r²SCAN is G₀W₀'s usual start here because it came nearest to measured gaps in tests, which may have included this crystal."]}, "caution": "Some of these results are doubtful; see the notes after them.", "structure": {"cell": {"a": 8.029, "b": 10.722, "c": 8.041}, "sites": [["Th", "8d", 0.262, 0.1471, -0.0129], ["Se", "4c", 0, 0.7496, 0.25], ["Se", "8d", 0.11, 0.1021, 0.3596], ["Se", "8d", 0.1325, 0.3927, 0.1162]], "relaxed_in": "r²SCAN", "starting_structure": "a measured one from the Crystallography Open Database"}, "values": {"band_gap_by_G₀W₀_plus_r²SCAN's_shift_by_spin–orbit_coupling_in_eV": 1.44, "least_direct_gap_by_G₀W₀_plus_r²SCAN's_shift_by_spin–orbit_coupling_in_eV": 1.48, "excess_of_the_least_direct_gap_over_the_band_gap_by_G₀W₀_plus_r²SCAN's_shift_by_spin–orbit_coupling_in_eV": 0.04}, "notes_on_the_results": {"notes": ["G₀W₀ from r²SCAN, by the DFT code, on the structure that r²SCAN relaxed in the DFT code, with the screening's full dependence on frequency and without phonons. Each band edge is then moved as spin–orbit coupling moves it in r²SCAN. G₀W₀'s gap includes the effect of the self-energy's off-diagonal terms.", "Band gap in G₀W₀, with spin–orbit coupling: 1.44 eV, indirect, from the zone-boundary point k = (0.5, 0.5, 0) to the zone-boundary point k = (0.5, 0, 0). At their nearest, the two edges' k-points lie 0.29 Å⁻¹ apart. The least direct gap is 1.48 eV, at the zone-boundary point k = (0.5, 0, 0). Other k-points, in another valley or along a flat band, lie so near an edge in energy that whether the gap is direct is too close to tell. Taken at face value, the valence band is 0.04 eV lower at the zone-boundary point k = (0.5, 0, 0) than at the zone-boundary point k = (0.5, 0.5, 0). Here k is in the reciprocal axes of the conventional cell. Without the coupling the band gap is 1.46 eV. The steps and the error that follow are of that gap.", "In r²SCAN, G₀W₀'s two edge states lie 1.03 eV apart. The quasiparticles' weights Z are 0.75 at the top and 0.75 at the bottom.", "Convergence: 8 k-points, with the screening and the empty bands cut off at 100 eV, give an unconverged 1.48 eV between the two states that form the edges once the basis is corrected, but before the bands mix. Extrapolating the mesh, from 4 and 8 points, changes that by +0.06 eV. The DFT code's own correction for the incomplete basis, taken from two further runs on that finer mesh, one without it and one with it and with the program's own choice of bands and screening cutoff, changes it by −0.05 eV. The self-energy's off-diagonal terms, which let the bands mix, are from one more run on that mesh, with more bands, and change the gap by −0.03 eV. An edge lies between the mesh's points, where the correction is interpolated. The numerical error is about ±0.26 eV, mostly from the basis. That error's share from the basis isn't measured for this crystal, but is taken as 40% of the correction, and at least 0.25 eV. That of the mixing is taken as 2% of the gap.", "r²SCAN can mix the empty f levels of Th with the d levels, which the off-diagonal terms can undo. The weights Z, the gaps between the same states and any remark on the bands' order are for the states before they mix. The compact f levels of Th converge very slowly with the basis in GW, so where they form a band edge, the gap rests on the DFT code's correction for that basis, and may be off by a few tenths of an eV.", "The self-energy's off-diagonal terms, which G₀W₀ usually leaves out, are included here. They change its band gap by −0.03 eV, and that figure may be off by an amount that isn't measured for this crystal. But for Th their effect is less sure, and may be overstated."], "on_the_method": {"caveats": ["r²SCAN can mix the empty f levels of Th with the d levels, which the off-diagonal terms can undo. The weights Z, the gaps between the same states and any remark on the bands' order are for the states before they mix. The compact f levels of Th converge very slowly with the basis in GW, so where they form a band edge, the gap rests on the DFT code's correction for that basis, and may be off by a few tenths of an eV.", "The self-energy's off-diagonal terms, which G₀W₀ usually leaves out, are included here. They change its band gap by −0.03 eV, and that figure may be off by an amount that isn't measured for this crystal. But for Th their effect is less sure, and may be overstated.", "An edge lies between the mesh's points, where the correction is interpolated. The numerical error is about ±0.26 eV, mostly from the basis. That error's share from the basis isn't measured for this crystal, but is taken as 40% of the correction, and at least 0.25 eV. That of the mixing is taken as 2% of the gap."], "uncertainty_of_the_calculation": {"band gap": "0.26 eV"}}}, "run_times": {"this_calculation": ["G₀W₀@r²SCAN quasiparticle energies with their ground state, 2 runs (28 atoms, 1,780 bands, 100 eV screening cutoff): 78 s (4 k-points) and 2.1 min (8 k-points) on 16 vCPUs (AMD EPYC).", "G₀W₀@r²SCAN quasiparticle energies without the basis correction, with their ground state (28 atoms, 8 k-points, 1,780 bands, 100 eV screening cutoff): 2.5 min on 16 vCPUs (Intel Xeon).", "G₀W₀@r²SCAN quasiparticle energies with the basis correction, with their ground state (28 atoms, 8 k-points, 1,205 bands, 101 eV screening cutoff): 2.1 min on 16 vCPUs (Intel Xeon).", "G₀W₀@r²SCAN quasiparticle energies with the basis correction and off-diagonal terms, with their ground state (28 atoms, 8 k-points, 1,401 bands, 101 eV screening cutoff): 9.9 min on 16 vCPUs (Intel Xeon).", "r²SCAN single point with band energies, 2 runs (28 atoms, 3×3×3 k-mesh): 35 s (bands at 1 k-point) and 37 s (bands at 3 k-points) on 4 vCPUs (Intel Xeon).", "r²SCAN+SOC single point with band energies (28 atoms, 3×3×3 k-mesh, with a search for the band edges over many further k-points): 4.6 min on 16 vCPUs (Intel Xeon).", "Together these used 6.1 vCPU-hours."]}}